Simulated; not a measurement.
{"formula": "Li4MnSi2O7", "space_group": "Cc", "property": "electric field gradients and quadrupole couplings", "method": {"name": "r²SCAN+U (U = 1.7 eV on Mn)", "program": "dft", "known_error": "In our tests on 74 crystals, none a known magnet or with a U, 83 quadrupole couplings lay typically 10% from the measured ones, but small ones can be far off, and in four salts with nearly degenerate d orbitals Fe's Mössbauer splittings were mostly 1.6 to 3 times too large."}, "notes": ["The gradients are for atoms at rest. Vzz is the tensor's principal value of largest size. A coupling is the size of eQVzz/h, for the isotope's tabulated quadrupole moment Q (Stone, IAEA, INDC(NDS)-0833, 2021). A site's number counts its element's sites in the structure's order.", "The gradients are those of the magnetic state, whose order, uneven filling of the orbitals or slight distortion can give a site a gradient or an asymmetry that the structure's symmetry forbids. Where it makes a site's atoms differ, the largest is given. An NQR line leaves out the hyperfine field of that order, which would split it.", "The remaining notes are on the crystal's structure and ground state.", "In our tests on oxides of divalent Mn or Ni, the gap in r²SCAN with a U was mostly too narrow, by up to 1.8 eV.", "r²SCAN+U can choose the wrong magnetic order, or give one to a crystal that really has none."], "caution": "Some of these results are doubtful; see the notes after them.", "structure": {"cell": {"a": 13.293, "b": 5.417, "c": 8.017, "beta": 95.31}, "sites": [["Li", "4a", 0, 0.1466, 0], ["Li", "4a", 0.0698, 0.3232, 0.3526], ["Li", "4a", 0.198, 0.3414, 0.0701], ["Li", "4a", 0.2711, 0.1896, 0.4238], ["Mn", "4a", 0.4255, 0.1589, 0.1469], ["Si", "4a", 0.1417, 0.17, 0.7103], ["Si", "4a", 0.3503, 0.3365, 0.775], ["O", "4a", 0.0551, 0.3122, 0.8073], ["O", "4a", 0.1135, 0.1156, 0.1764], ["O", "4a", 0.1651, 0.3159, 0.5435], ["O", "4a", 0.2504, 0.1857, 0.8427], ["O", "4a", 0.3183, 0.3777, 0.2403], ["O", "4a", 0.3831, 0.1986, 0.6075], ["O", "4a", 0.4424, 0.316, 0.9219]], "relaxed_in": "r²SCAN+U (U = 1.7 eV on Mn)", "starting_structure": "a calculated one from the Materials Project"}, "values": {"sites": {"Li1": {"Vzz_1e21_V_per_m2": 0.114, "asymmetry": 0.22, "isotope": "7Li", "quadrupole_coupling_size_MHz": 0.11, "highest_NQR_line_MHz": 0.055}, "Li2": {"Vzz_1e21_V_per_m2": -0.105, "asymmetry": 0.31, "isotope": "7Li", "quadrupole_coupling_size_MHz": 0.102, "highest_NQR_line_MHz": 0.052}, "Li3": {"Vzz_1e21_V_per_m2": -0.192, "asymmetry": 0.47, "isotope": "7Li", "quadrupole_coupling_size_MHz": 0.186, "highest_NQR_line_MHz": 0.096}, "Li4": {"Vzz_1e21_V_per_m2": -0.139, "asymmetry": 0.7, "isotope": "7Li", "quadrupole_coupling_size_MHz": 0.135, "highest_NQR_line_MHz": 0.073}, "Mn": {"Vzz_1e21_V_per_m2": 2.2, "asymmetry": 0.48, "Vzz_axis": "at 48° to its shortest bond (to O)", "isotope": "55Mn", "quadrupole_coupling_size_MHz": 17.5, "highest_NQR_line_MHz": 5.05}, "Si1": {"Vzz_1e21_V_per_m2": 3.9, "asymmetry": 0.47}, "Si2": {"Vzz_1e21_V_per_m2": 2.6, "asymmetry": 0.28}, "O1": {"Vzz_1e21_V_per_m2": 4.45, "asymmetry": 0.8, "isotope": "17O", "quadrupole_coupling_size_MHz": 2.75, "highest_NQR_line_MHz": 0.752}, "O2": {"Vzz_1e21_V_per_m2": 4.5, "asymmetry": 0.33, "isotope": "17O", "quadrupole_coupling_size_MHz": 2.78, "highest_NQR_line_MHz": 0.818}, "O3": {"Vzz_1e21_V_per_m2": 4.48, "asymmetry": 0.08, "isotope": "17O", "quadrupole_coupling_size_MHz": 2.77, "highest_NQR_line_MHz": 0.83}, "O4": {"Vzz_1e21_V_per_m2": 6.46, "asymmetry": 0.63, "isotope": "17O", "quadrupole_coupling_size_MHz": 4.0, "highest_NQR_line_MHz": 1.12}, "O5": {"Vzz_1e21_V_per_m2": 4.85, "asymmetry": 0.59, "isotope": "17O", "quadrupole_coupling_size_MHz": 3.0, "highest_NQR_line_MHz": 0.85}, "O6": {"Vzz_1e21_V_per_m2": 4.62, "asymmetry": 0.62, "isotope": "17O", "quadrupole_coupling_size_MHz": 2.86, "highest_NQR_line_MHz": 0.805}, "O7": {"Vzz_1e21_V_per_m2": 4.83, "asymmetry": 0.45, "isotope": "17O", "quadrupole_coupling_size_MHz": 2.99, "highest_NQR_line_MHz": 0.864}}}, "ground_state": {"method": "r²SCAN+U", "program": "dft", "energy_above_hull_meV_per_atom": 13, "magnetic_order": "ferromagnetic", "kind_of_order_is_decided_in_this_method": false}, "notes_on_the_results": {"notes": ["By Löwdin's projections, Mn's d orbitals hold 5.25 electrons, and dxy + dx²−y² − (dxz + dyz)/2 − dz² is +0.02, with z along the axis of Vzz. These counts move charge from anions to cations, so they compare only between sites with like neighbours, and to about 0.03 electron. A positive imbalance makes Vzz more positive, but uneven p orbitals, which aren't counted, often outweigh it.", "Where the asymmetry is near 1, Vzz's sign and axis say little.", "The remaining notes are on the crystal's structure and ground state.", "The magnetic order is undecided, since the lowest states are too close to rank with confidence.", "The gap depends on the order: in r²SCAN+U and on the same k-points, another state, with opposed spins and no net moment, has a gap that is 0.27 eV wider."]}, "run_times": {"this_property": ["r²SCAN+U single point with electric field gradients (28 atoms, 192 k-points, spin-polarised): 88 s on 16 vCPUs (Intel Xeon).", "r²SCAN+U single point (28 atoms, 192 k-points, spin-polarised): 81 s on 16 vCPUs (Intel Xeon).", "Together these used 45 vCPU-minutes."]}}